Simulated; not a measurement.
{"formula": "Sr2Zn2As3", "space_group": "C2/m", "property": "point defect", "of": {"defect": "Se on As's site", "site": ["As", "4i", 0.3498, 0, 0.7059]}, "method": {"name": "HSE06 supercell at one k-point, with the atoms held where r²SCAN left them after a search in PBEsol, and corrected for its size", "program": "VASP 6.6.1, with our DFT code for the band gap and the permittivities, and pydefect 0.10.1 for the correction", "known_error": "Twenty donors' levels were 0.13 eV from measured ones on average, but the eight deeper than 0.1 eV were 0.3 off and the worst 1.2."}, "notes": ["Charges from +1 to −1 were calculated, in a supercell of 56 atoms whose images lie 10.4 Å apart. There, at one mean-value k-point, away from Γ, VASP relaxed twelve defect structures with PBEsol, and then, with r²SCAN, the best at each charge that the defect held. A relaxation stops, often at its first step in the second functional, once it is predicted to gain under 4 meV more in the first or 8 meV in the second, and that gain is counted. One that runs out of steps may have up to 50 meV left. The size correction (after Kumagai and Oba) uses a static permittivity of 16.5 to 18.8 by axis, from our DFT code's perturbation theory with r²SCAN. That functional gives this crystal a direct gap of only 0.40 eV, so the permittivity is a rough one, from a coarse k-mesh that avoids the points of high symmetry. Of three sites it is on the one that is lowest at a charge of +1, by 0.33 and 0.38 eV in PBEsol. Its other charges were started only there, and on another site its levels may differ.", "Only the nearest neighbours are listed, so longer bonds may be left out.", "A shallow level's depth isn't the hybrid's own, since the model takes its mass and permittivity from the study in r²SCAN."], "caution": "Some of these results are doubtful; see the notes after them.", "structure": {"cell": {"a": 16.28, "b": 4.28, "c": 11.967, "beta": 126.31}, "sites": [["Sr", "4i", 0.1069, 0, 0.4505], ["Sr", "4i", 0.2337, 0, 0.8369], ["Zn", "4i", 0.0879, 0, 0.1493], ["Zn", "4i", 0.4618, 0, 0.187], ["As", "4i", 0.109, 0, 0.9563], ["As", "4i", 0.3498, 0, 0.7059], ["As", "4i", 0.4252, 0, 0.3751]], "relaxed_in": "r²SCAN", "starting_structure": "a measured one from the Crystallography Open Database"}, "values": {"host_band_gap_eV": 0.65, "stable_charges": [1, 0], "transition_levels": [{"charges": "+1/0", "above_valence_band_eV": 0.64, "below_conduction_band_eV": 0.01, "kind": "shallow donor"}]}, "ground_state": {"method": "r²SCAN", "program": "our DFT code", "energy_above_hull_meV_per_atom": 0, "magnetic_order": "none"}, "notes_on_the_results": {"notes": ["VASP then ran HSE06 on two of the defect's structures and on the perfect cell, with the atoms held. Those are the states that were stable in r²SCAN or might become so, and the hybrid hasn't tested any other charge. The valence-band top is the perfect cell's highest level, moved by r²SCAN's step from its k-point to the true top, and the gap of 0.7 eV is HSE06's by our DFT code.", "As the Fermi level rises through the gap, the defect's charge goes from +1 to 0. (+1/0) is shallow: no deeper state of its electron was found, and a hydrogen-like model with a calculated band mass of 0.23 free-electron masses binds it by roughly 0.01 eV. No negative state was found to be stable in the gap.", "Counting from the valence-band top, the study from r²SCAN's energies, in the same gap, has (+1/0) shallow, about 0.01 eV from the conduction-band bottom by a hydrogen-like model.", "At a charge of +1, it has 3 Zn at 2.62 to 2.76 Å and 1 Sr at 3.09 Å, where As had 3 Zn at 2.53 to 2.56 Å and 1 Sr at 3.09 Å.", "In HSE06 some of the charge is in a band at a charge of 0, so that state is left out.", "At a charge of −1 the extra electrons spread widely from each of the search's usual starting structures that settled in PBEsol, whose conduction band lies too low. So four distorted starting structures were relaxed again at a k-point where that band lies 0.26 eV higher. None gave a settled structure with those electrons localised in the gap. A DX centre isn't ruled out.", "These further numbers aren't settled. A state at a charge of 0 isn't counted, since some of the charge is in a band. If it is counted, then by HSE06's own states, at +1 and 0, (+1/0) lies 0.14 eV inside the conduction band. The energy of so spread an electron depends on the cell. At its one k-point, the perfect crystal's lowest empty level lies 0.43 eV above the conduction-band bottom, and the electron gains up to 0.10 eV by exchange with itself.", "The remaining notes are on the crystal's structure and ground state.", "In r²SCAN, a gap as narrow as this crystal's is often half the real one, or less."]}, "run_times": {"this_property": ["Our DFT code, r²SCAN single point (14 atoms, 36 k-points): 15 s on 4 vCPUs (AMD EPYC).", "Our DFT code, HSE06 single point with band energies (14 atoms, 54 k-points, bands at 6 k-points): 5.1 min on 16 vCPUs (AMD EPYC).", "Our DFT code, r²SCAN single point with band energies (14 atoms, 81 k-points, bands at 4 k-points): 19 s on 4 vCPUs (AMD EPYC).", "Our DFT code, r²SCAN DFPT permittivity and Born charges with their ground state (14 atoms, 30 k-points): 3.9 min on 16 vCPUs (AMD EPYC).", "Our DFT code, r²SCAN DFPT Γ-point phonons with their ground state (14 atoms, 30 k-points): 14 min on 16 vCPUs (AMD EPYC).", "pydefect, finite-size charge corrections, 12 runs: 2 to 3 s each on 4 vCPUs, summing to 25 s.", "Its runs, timed or not, include those on the perfect crystal, and the semilocal search for the defect's structures."]}}